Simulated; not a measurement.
{"formula": "Sr2Ag2SeSF2", "space_group": "P4mm", "property": "orbital make-up of the electronic states", "method": {"name": "r²SCAN, with Löwdin's projections of the states", "program": "our DFT code", "known_error": "In our tests on 61 crystals, our DFT code and VASP agreed within 0.05 eV on a centre and 1 point on a share nine times in ten, but another choice of orbitals often changes a share by 10 to 60% of itself, and typically moves a centre by 0.1 eV, or by 0.3 for an early metal's d and 0.7 for a metal's p."}, "notes": ["Our DFT code projects the states on free atoms' orbitals, made orthogonal by Löwdin's method, and our own script averages over energy, so counts and shares are approximate.", "A shell's centre is the mean energy of the middle 80% of its filled states, over all its element's atoms, and its marks are the means around their 10% and 90% points. Its count includes its share of the bonds, so a formally empty shell has one too.", "What a shell has below the lowest energy that is counted, as in the 2s bands of N, O and F, is left out, so its count can be short.", "Energies are from the valence-band top, and states are counted down to −12 eV. A shell may have gaps between its marks, so its centre is a mean and needn't be a level. Weight in a distant band can pull a mark far out, and the centre too.", "The shares of the highest filled and the lowest empty state are means over any states that are degenerate with them. Those within 0.3 eV can differ, since a flatter band nearby can outweigh that state.", "The empty d shell of Sr is projected on for the shares, and not for the counts.", "The d shell of Sr is wide enough to take in part of the neighbours' states, so its weight in the filled states can be too high.", "These states are calculated without spin–orbit coupling, which would split Se 4p.", "The remaining notes are on the crystal's structure and ground state.", "r²SCAN puts Cu's and Ag's filled d levels too high, so such a compound's gap is typically 0.6 to 1.1 eV too narrow, and can close."], "caution": "Some of these results are doubtful; see the notes after them.", "values": {"filled_shells": {"Ag 4d": {"electrons_per_atom": 9.9, "centre_eV": -3.55, "lower_mark_eV": -4.6, "upper_mark_eV": -1.7}, "Se 4p": {"electrons_per_atom": 5.1, "centre_eV": -2.08, "lower_mark_eV": -4.5, "upper_mark_eV": -0.4}, "S 3p": {"electrons_per_atom": 5.2, "centre_eV": -2.34, "lower_mark_eV": -4.6, "upper_mark_eV": -0.6}, "F 2p": {"electrons_per_atom": 5.8, "centre_eV": -5.14, "lower_mark_eV": -5.7, "upper_mark_eV": -4.5}}, "shares_within_0.3_eV_of_the_valence_band_top_percent": {"Se 4p": 47, "S 3p": 25, "Ag 4d": 20, "Sr 4d": 5, "F 2p": 1, "the rest": 2}, "shares_within_0.3_eV_of_the_conduction_band_bottom_percent": {"S 3p": 13, "Se 4p": 12, "Sr 4d": 2, "F 2p": 1, "the rest": 71}, "shares_of_the_highest_filled_state_percent": {"Se 4p": 47, "S 3p": 29, "Ag 4d": 19, "Sr 4d": 3, "F 2p": 1, "the rest": 1}, "shares_of_the_lowest_empty_state_percent": {"S 3p": 11, "Se 4p": 10, "Sr 4d": 1, "the rest": 77}}, "structure": {"cell": {"a": 4.113, "c": 9.226}, "sites": [["Ag", "2c", 0.5, 0, 0], ["Sr", "1a", 0, 0, 0.3355], ["Sr", "1b", 0.5, 0.5, 0.6381], ["Se", "1a", 0, 0, 0.7975], ["S", "1b", 0.5, 0.5, 0.1881], ["F", "2c", 0.5, 0, 0.4876]], "relaxed_in": "r²SCAN", "starting_structure": "a calculated one from the Open Quantum Materials Database"}, "ground_state": {"method": "r²SCAN", "program": "our DFT code", "energy_above_hull_meV_per_atom": 1, "magnetic_order": "none"}, "notes_on_the_results": {"notes": ["The rest of the states lies in shells that aren't named, such as most elements' outer s, or in no orbital, as between the atoms. At the conduction-band bottom it is so large that the named shells are a poor description. Most metals' empty p shells aren't projected on, so their neighbours' counts and shares take in part of that weight."]}, "run_times": {"this_property": ["Our DFT code, r²SCAN single point with density of states, 2 runs (8 atoms, 108 k-points, 1,176-point k-mesh for the density of states): 11 to 15 s each on 16 vCPUs (AMD EPYC).", "Of these, the runs added for the analysis of the shells (methods run: r²SCAN) used 2.9 vCPU-minutes.", "Of these, the runs added for the analysis of the band edges (methods run: r²SCAN) used 4.0 vCPU-minutes.", "A calculation may also rest on runs that weren't added for it."]}}